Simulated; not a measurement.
{"formula": "RhGe", "space_group": "Pnma", "property": "relaxed structure and ground state", "method": {"name": "revPBE+D3", "program": "dft", "in_general": "The crystal is relaxed with density functional theory in a plane-wave PAW code, using revPBE+D3, with spin. That is revPBE, a GGA functional, with the D3(BJ) correction for dispersion forces. DFT starts from a learned potential's guess (PET-MAD or PET-OMat) where that lies near the starting structure, and from the starting structure too where the guess goes far. A few collinear magnetic orders are tried wherever a moment survives, and the relaxation keeps the starting symmetry unless such an order lowers it. All this is at 0 K, for perfectly ordered crystals, without zero-point energy, spin–orbit coupling or a Hubbard U."}, "structure": {"cell": {"a": 5.685, "b": 3.173, "c": 6.494}, "sites": [["Rh", "4c", 0.0048, 0.25, 0.2009], ["Ge", "4c", 0.1902, 0.25, 0.5585]], "relaxed_in": "revPBE+D3", "starting_structure": "a measured one from the Crystallography Open Database", "before_relaxation": {"space_group": "Pnma", "cell": {"a": 5.7, "b": 3.25, "c": 6.48}, "sites": [["Rh", "4c", 0.007, 0.25, 0.202], ["Ge", "4c", 0.191, 0.25, 0.564]]}}, "values": {"volume_Å3_per_atom": 14.64, "density_g_per_cm3": 9.95, "formation_energy_eV_per_atom": -0.616, "band_gap_eV": 0.0, "magnetic_order": "none"}, "measured": ["Measured at an unlisted temperature: a = 5.700 Å, b = 3.250 Å and c = 6.480 Å (Wyckoff, Crystal Structures, volume 1, 1963; COD 9008941). The relaxed volume is 2.4% smaller. In the measured cell, the relaxed fractional coordinates put every atom within 0.04 Å of its measured place."], "notes_on_the_results": {"notes": ["Relaxed RhGe: space group Pnma, 8 atoms in the primitive cell, 14.64 Å³ per atom, 9.95 g/cm³", "Neighbours: Rh has 6 Ge at 2.46 to 2.55 Å and 4 Rh (2 at 2.91 and 2 at 3.05 Å). Ge has 6 Rh at 2.46 to 2.55 Å and 2 Ge at 2.79 Å.", "Formation energy: −0.616 eV per atom, from fcc Rh (space group Fm-3m) and Ge (space group Fd-3m).", "Magnetism: no moments. No lower state came from starting with parallel spins.", "Band gap (revPBE+D3): none, so it is a metal. The density of states at the Fermi level, averaged over about 0.1 eV, is 0.40 per eV per atom."]}, "run_times": {"this_calculation": ["revPBE+D3 single point, 5 runs (8 atoms): from 9 s (270 k-points, light settings) to 19 s (756 k-points) on 4 vCPUs (Intel Xeon), summing to 66 s.", "revPBE+D3 relaxation, 2 runs (8 atoms, 320 k-points): 14 s (2 steps) and 35 s (8 steps) on 4 vCPUs (Intel Xeon).", "revPBE+D3 single point with band energies (8 atoms, 360 k-points, bands at 318 k-points): 15 s on 4 vCPUs (AMD EPYC).", "s-dftd3, D3 dispersion energies at several volumes (8 atoms): 2 s on 4 vCPUs (AMD EPYC).", "Together these used 8.8 vCPU-minutes."]}}